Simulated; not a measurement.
{"series": "The La–Tl system: Hall coefficients", "what_changes": "the structure, and the share of Tl where the formulas differ", "about": "These values are gathered from the members' own records, and the series may have further members that aren't given here. A pair of members is compared in the methods that have both. The methods disagree on it if two put it in opposite orders, each by more than any stated margin, and it's otherwise too close to tell if one is within that margin. Signs are counted likewise. A percentage is null where the mean size is within the margin. Agreement between methods doesn't show that they're right.", "quantities": [{"quantity": "the mean weak-field Hall coefficient at 295 K, for equal mean free paths, in 1e-10 m³/C", "methods_and_checks": ["Plane-wave PAW DFT, on perfect crystals at zero pressure, some of which may really be disordered, or stable only at another pressure or temperature. The main method is r²SCAN. Every method takes the main one's 0 K lattice. The transport is semiclassical, and the scattering isn't calculated: all states are assumed to have equal paths. The mean is a third of the Hall tensor's trace, and is negative for electrons. Our Hall coefficients missed their lab check, which was fixed beforehand for equal paths. In 15 nonmagnetic compounds at room temperature, two of them silicides and none an aluminide, the main method's differed from the measured ones by a median 59%, with one sign wrong, and 5 of 14 elements' signs were wrong too. For equal times the compounds' differed by 57%, with no sign wrong. With the phonons' own scattering they differed by 39%, with no sign wrong, in the 14 that gave a value. Most of the measurements are of films or were read off figures, and three doubtful ones were left out. Other studies of three of our worst misses, which we looked for only afterwards, differ from those used by up to tenfold and lie nearer to ours, so these figures may overstate our errors up to twofold."], "members": [{"member": "LaTl (Pm-3m)", "note": "The mean Hall coefficient's sign depends on the scattering: r²SCAN's for equal paths is the opposite of that for equal times and the phonons' own scattering in r²SCAN, PBEsol and RPBE, and so may be wrong. In r²SCAN its bands' parts of the mean Hall coefficient for equal paths nearly cancel, so unequal scattering could change even its sign.", "r²SCAN": 0.501, "PBEsol": -0.212, "LAK": 3.45, "HSE06": 0.602, "r²SCAN with spin–orbit coupling": 3.06}, {"member": "La3Tl5 (Cmcm)", "note": "In HSE06 the program warned of a possible lower state, with a gap or unpaired spins, though true metals can get that warning too. None was searched for. In r²SCAN its bands' parts of the mean Hall coefficient for equal paths nearly cancel, so unequal scattering could change even its sign.", "r²SCAN": -3.28, "PBEsol": -1.62, "LAK": -3.05, "HSE06": -2.49, "r²SCAN with spin–orbit coupling": -4.9}, {"member": "LaTl3 (Pm-3m)", "note": "In HSE06 the program warned of a possible lower state, with a gap or unpaired spins, though true metals can get that warning too. None was searched for. The mean Hall coefficient's sign depends on the scattering: r²SCAN's for equal paths is the opposite of that for equal times and the phonons' own scattering in r²SCAN, PBEsol and RPBE, and so may be wrong. In r²SCAN its bands' parts of the mean Hall coefficient for equal paths nearly cancel, so unequal scattering could change even its sign.", "r²SCAN": 1.12, "PBEsol": 1.06, "LAK": 1.3, "HSE06": 1.59, "r²SCAN with spin–orbit coupling": 2.55}], "agreement": {"margin": 0.05, "all methods": {"on_each_member's_sign": {"agree": 2, "disagree": 1}, "on_each_pair's_order": {"agree": 2, "disagree": 1}}, "PBEsol against r²SCAN": {"on_each_member's_sign": {"agree": 2, "disagree": 1}, "on_each_pair's_order": {"agree": 3, "disagree": 0}, "mean_difference": 0.296, "mean_absolute_difference_as_percent_of_the_mean_size": 49.6, "mean_absolute_difference_in_changes_between_members_as_percent_of_their_mean_size": 53.9}, "LAK against r²SCAN": {"on_each_member's_sign": {"agree": 3, "disagree": 0}, "on_each_pair's_order": {"agree": 2, "disagree": 1}, "mean_difference": 1.12, "mean_absolute_difference_as_percent_of_the_mean_size": 68.5, "mean_absolute_difference_in_changes_between_members_as_percent_of_their_mean_size": 62.9}, "HSE06 against r²SCAN": {"on_each_member's_sign": {"agree": 3, "disagree": 0}, "on_each_pair's_order": {"agree": 3, "disagree": 0}, "mean_difference": 0.454, "mean_absolute_difference_as_percent_of_the_mean_size": 27.8, "mean_absolute_difference_in_changes_between_members_as_percent_of_their_mean_size": 15.7}, "r²SCAN with spin–orbit coupling against r²SCAN": {"on_each_member's_sign": {"agree": 3, "disagree": 0}, "on_each_pair's_order": {"agree": 2, "disagree": 1}, "mean_difference": 0.79, "mean_absolute_difference_as_percent_of_the_mean_size": 114.4, "mean_absolute_difference_in_changes_between_members_as_percent_of_their_mean_size": 95.0}}}, {"quantity": "the mean weak-field Hall coefficient at 295 K, for equal relaxation times, in 1e-10 m³/C", "methods_and_checks": ["Plane-wave PAW DFT, on perfect crystals at zero pressure, some of which may really be disordered, or stable only at another pressure or temperature. The main method is r²SCAN. Every method takes the main one's 0 K lattice. The transport is semiclassical, and the scattering isn't calculated: all states are assumed to have equal times. The mean is a third of the Hall tensor's trace, and is negative for electrons. Our Hall coefficients missed their lab check, which was fixed beforehand for equal paths. In 15 nonmagnetic compounds at room temperature, two of them silicides and none an aluminide, the main method's differed from the measured ones by a median 59%, with one sign wrong, and 5 of 14 elements' signs were wrong too. For equal times the compounds' differed by 57%, with no sign wrong. With the phonons' own scattering they differed by 39%, with no sign wrong, in the 14 that gave a value. Most of the measurements are of films or were read off figures, and three doubtful ones were left out. Other studies of three of our worst misses, which we looked for only afterwards, differ from those used by up to tenfold and lie nearer to ours, so these figures may overstate our errors up to twofold."], "members": [{"member": "LaTl (Pm-3m)", "note": "The mean Hall coefficient's sign depends on the scattering: r²SCAN's for equal paths is the opposite of that for equal times and the phonons' own scattering in r²SCAN, PBEsol and RPBE, and so may be wrong. In r²SCAN its bands' parts of the mean Hall coefficient for equal paths nearly cancel, so unequal scattering could change even its sign.", "r²SCAN": -10.7, "PBEsol": -12.2, "LAK": -9.51, "HSE06": -11.0, "r²SCAN with spin–orbit coupling": -11.3}, {"member": "La3Tl5 (Cmcm)", "note": "In HSE06 the program warned of a possible lower state, with a gap or unpaired spins, though true metals can get that warning too. None was searched for. In r²SCAN its bands' parts of the mean Hall coefficient for equal paths nearly cancel, so unequal scattering could change even its sign.", "r²SCAN": -5.22, "PBEsol": -4.97, "LAK": -5.67, "HSE06": -5.94, "r²SCAN with spin–orbit coupling": -2.7}, {"member": "LaTl3 (Pm-3m)", "note": "In HSE06 the program warned of a possible lower state, with a gap or unpaired spins, though true metals can get that warning too. None was searched for. The mean Hall coefficient's sign depends on the scattering: r²SCAN's for equal paths is the opposite of that for equal times and the phonons' own scattering in r²SCAN, PBEsol and RPBE, and so may be wrong. In r²SCAN its bands' parts of the mean Hall coefficient for equal paths nearly cancel, so unequal scattering could change even its sign.", "r²SCAN": -3.22, "PBEsol": -3.26, "LAK": -3.14, "HSE06": -3.04, "r²SCAN with spin–orbit coupling": -4.79}], "agreement": {"margin": 0.05, "all methods": {"on_each_member's_sign": {"agree": 3, "disagree": 0}, "on_each_pair's_order": {"agree": 2, "disagree": 1}}, "PBEsol against r²SCAN": {"on_each_member's_sign": {"agree": 3, "disagree": 0}, "on_each_pair's_order": {"agree": 3, "disagree": 0}, "mean_difference": -0.43, "mean_absolute_difference_as_percent_of_the_mean_size": 9.4, "mean_absolute_difference_in_changes_between_members_as_percent_of_their_mean_size": 23.4}, "LAK against r²SCAN": {"on_each_member's_sign": {"agree": 3, "disagree": 0}, "on_each_pair's_order": {"agree": 3, "disagree": 0}, "mean_difference": 0.273, "mean_absolute_difference_as_percent_of_the_mean_size": 9.0, "mean_absolute_difference_in_changes_between_members_as_percent_of_their_mean_size": 21.9}, "HSE06 against r²SCAN": {"on_each_member's_sign": {"agree": 3, "disagree": 0}, "on_each_pair's_order": {"agree": 3, "disagree": 0}, "mean_difference": -0.28, "mean_absolute_difference_as_percent_of_the_mean_size": 6.3, "mean_absolute_difference_in_changes_between_members_as_percent_of_their_mean_size": 12.0}, "r²SCAN with spin–orbit coupling against r²SCAN": {"on_each_member's_sign": {"agree": 3, "disagree": 0}, "on_each_pair's_order": {"agree": 2, "disagree": 1}, "mean_difference": 0.117, "mean_absolute_difference_as_percent_of_the_mean_size": 24.5, "mean_absolute_difference_in_changes_between_members_as_percent_of_their_mean_size": 54.7}}}, {"quantity": "the mean weak-field Hall coefficient at 295 K, for the phonons' own scattering, in 1e-10 m³/C", "methods_and_checks": ["Plane-wave PAW DFT, on perfect crystals at zero pressure, some of which may really be disordered, or stable only at another pressure or temperature. The main method is r²SCAN. The linearised Boltzmann equation was solved at 295 K, at each functional's own 0 K lattice and without spin–orbit coupling, with harmonic phonons and their couplings from density-functional perturbation theory. It leaves out thermal expansion, anharmonicity, defects and all other scattering. The mean is a third of the Hall tensor's trace, and is negative for electrons. Our Hall coefficients missed their lab check, which was fixed beforehand for equal paths. In 15 nonmagnetic compounds at room temperature, two of them silicides and none an aluminide, the main method's differed from the measured ones by a median 59%, with one sign wrong, and 5 of 14 elements' signs were wrong too. For equal times the compounds' differed by 57%, with no sign wrong. With the phonons' own scattering they differed by 39%, with no sign wrong, in the 14 that gave a value. Most of the measurements are of films or were read off figures, and three doubtful ones were left out. Other studies of three of our worst misses, which we looked for only afterwards, differ from those used by up to tenfold and lie nearer to ours, so these figures may overstate our errors up to twofold."], "members": [{"member": "LaTl (Pm-3m)", "r²SCAN": -9.07, "PBEsol": -10.6, "RPBE": -9.66}, {"member": "LaTl3 (Pm-3m)", "note": "In HSE06 the program warned of a possible lower state, with a gap or unpaired spins, though true metals can get that warning too. None was searched for.", "r²SCAN": -3.1, "PBEsol": -2.82, "RPBE": -3.37}], "agreement": {"margin": 0.05, "all methods": {"on_each_member's_sign": {"agree": 2, "disagree": 0}, "on_each_pair's_order": {"agree": 1, "disagree": 0}}, "PBEsol against r²SCAN": {"on_each_member's_sign": {"agree": 2, "disagree": 0}, "on_each_pair's_order": {"agree": 1, "disagree": 0}, "mean_difference": -0.625, "mean_absolute_difference_as_percent_of_the_mean_size": 14.9, "mean_absolute_difference_in_changes_between_members_as_percent_of_their_mean_size": 30.3}, "RPBE against r²SCAN": {"on_each_member's_sign": {"agree": 2, "disagree": 0}, "on_each_pair's_order": {"agree": 1, "disagree": 0}, "mean_difference": -0.43, "mean_absolute_difference_as_percent_of_the_mean_size": 7.1, "mean_absolute_difference_in_changes_between_members_as_percent_of_their_mean_size": 5.4}}}, {"quantity": "the transverse magnetoresistance at 295 K, in 10 T and for a path of 10 nm, in %", "methods_and_checks": ["Plane-wave PAW DFT, on perfect crystals at zero pressure, some of which may really be disordered, or stable only at another pressure or temperature. The main method is r²SCAN. Every method takes the main one's 0 K lattice. The transport is semiclassical, and the scattering isn't calculated: all states are assumed to have equal paths. It's a mean over three axes at right angles, and has no lab check."], "members": [{"member": "LaTl (Pm-3m)", "r²SCAN": 0.94, "PBEsol": 1.1, "LAK": 0.62, "HSE06": 0.88, "r²SCAN with spin–orbit coupling": 0.68}, {"member": "La3Tl5 (Cmcm)", "note": "In HSE06 the program warned of a possible lower state, with a gap or unpaired spins, though true metals can get that warning too. None was searched for.", "r²SCAN": 4.6, "PBEsol": 4.7, "LAK": 4.7, "HSE06": 4.6, "r²SCAN with spin–orbit coupling": 3.5}, {"member": "LaTl3 (Pm-3m)", "note": "In HSE06 the program warned of a possible lower state, with a gap or unpaired spins, though true metals can get that warning too. None was searched for.", "r²SCAN": 3.8, "PBEsol": 3.7, "LAK": 3.9, "HSE06": 3.8, "r²SCAN with spin–orbit coupling": 2.5}], "agreement": {"margin": 0.01, "all methods": {"on_each_member's_sign": {"agree": 3, "disagree": 0}, "on_each_pair's_order": {"agree": 3, "disagree": 0}}, "PBEsol against r²SCAN": {"on_each_member's_sign": {"agree": 3, "disagree": 0}, "on_each_pair's_order": {"agree": 3, "disagree": 0}, "mean_difference": 0.0533, "mean_absolute_difference_as_percent_of_the_mean_size": 3.9, "mean_absolute_difference_in_changes_between_members_as_percent_of_their_mean_size": 7.1}, "LAK against r²SCAN": {"on_each_member's_sign": {"agree": 3, "disagree": 0}, "on_each_pair's_order": {"agree": 3, "disagree": 0}, "mean_difference": -0.04, "mean_absolute_difference_as_percent_of_the_mean_size": 5.6, "mean_absolute_difference_in_changes_between_members_as_percent_of_their_mean_size": 11.5}, "HSE06 against r²SCAN": {"on_each_member's_sign": {"agree": 3, "disagree": 0}, "on_each_pair's_order": {"agree": 3, "disagree": 0}, "mean_difference": -0.02, "mean_absolute_difference_as_percent_of_the_mean_size": 0.6, "mean_absolute_difference_in_changes_between_members_as_percent_of_their_mean_size": 1.6}, "r²SCAN with spin–orbit coupling against r²SCAN": {"on_each_member's_sign": {"agree": 3, "disagree": 0}, "on_each_pair's_order": {"agree": 3, "disagree": 0}, "mean_difference": -0.887, "mean_absolute_difference_as_percent_of_the_mean_size": 28.5, "mean_absolute_difference_in_changes_between_members_as_percent_of_their_mean_size": 28.4}}}]}